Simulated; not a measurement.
{"formula": "Na4RhPu3S8", "space_group": "R-3m", "property": "refractive index and optical absorption", "method": {"name": "r²SCAN by independent particles, moved to HSE06's gap, without excitons, local fields, phonons or spin–orbit coupling", "program": "dft", "known_error": "In our test on PbTe, whose gap spin–orbit coupling nearly closes, this method falsely made it a solar cell of 28% efficiency."}, "notes": ["Spin–orbit coupling, which is left out, splits a partly filled f shell, and may change the gap and this spectrum markedly.", "The onsets share the error of HSE06's gap. We have no test on such magnets, and in our tests on four magnetic dioxides of actinides HSE06 missed the measured gap by 0.3 eV on average.", "Coordinates of k are in the reciprocal axes of the conventional cell.", "The remaining notes are on the crystal's structure and ground state.", "A partly filled 5f shell has several states in r²SCAN, and a calculation can end in one that is up to 0.1 eV per atom above the lowest, with another gap and another ranking of the magnetic orders.", "r²SCAN puts the filled 5f levels of plutonium too high and the empty ones too low, so the real gap may be much wider than r²SCAN's.", "The ground state's two gaps alone don't show whether spin–orbit coupling has inverted the bands.", "With spin–orbit coupling a gap in r²SCAN is usually too narrow, unless the bands are inverted, so it needn't be nearer the real one than the gap without.", "r²SCAN can choose the wrong magnetic order, or give one to a crystal that really has none."], "caution": "Some of these results are doubtful; see the notes after them.", "structure": {"cell": {"a": 7.859, "c": 19.865}, "sites": [["Na", "3a", 0, 0, 0], ["Na", "9e", 0.5, 0, 0], ["Rh", "3b", 0, 0, 0.5], ["Pu", "9d", 0.5, 0, 0.5], ["S", "6c", 0, 0, 0.2456], ["S", "18h", 0.1521, 0.8479, 0.5727]], "relaxed_in": "r²SCAN", "starting_structure": "a calculated one from the Alexandria database"}, "values": {"refractive_index_at_long_wavelengths": 2.71, "electronic_permittivity": 7.37, "refractive_index_at_589_nm": 2.11, "refractive_index_at_589_nm_by_polarisation": {"across c": 2.12, "along c": 2.42}, "birefringence_at_long_wavelengths": 0.596, "birefringence_at_589_nm": 0.298, "abbe_number": null, "onset_of_direct_absorption_at_1_per_μm_eV": 1.48, "onset_above_band_gap_eV": 0.23, "onset_of_direct_absorption_at_10_per_μm_eV": 1.75, "direct_absorption_at_589_nm_per_μm": 27, "efficiency_of_an_ideal_solar_cell_0.5_μm_thick_by_direct_absorption_percent": 26.1}, "ground_state": {"method": "r²SCAN", "program": "dft", "energy_above_hull_meV_per_atom": 72, "magnetic_order": "ferromagnetic", "kind_of_order_is_decided_in_this_method": false}, "notes_on_the_results": {"notes": ["Spin–orbit coupling takes much of r²SCAN's gap, so this spectrum, which lacks it, may be far from the real one.", "Every transition is moved up by 1.03 eV, which makes the least direct gap 1.33 eV, as in HSE06. The band gap in HSE06 is 1.24 eV, and without phonons nothing is absorbed between the two. The calculated cell is nearly 4 copies of a smaller one, whose bands it folds together, so the least direct gap here may be an indirect gap of that smaller cell.", "The transition across r²SCAN's least direct gap, at the zone-boundary point k = (0, 0.5, 1) in this cell's folded zone, is forbidden or nearly so: its Kane energy 2|p|²/m is under 0.01 eV. The first transition at that point whose mean Kane energy is 1 eV or more lies 2.89 eV higher.", "The polarisations' onsets lie close together: their spread, from where one reaches 1 per μm to where all do, is 0.01 eV.", "Up to 8 eV, the mean ε₂, smoothed by 0.1 eV, has peaks of 8.9 at 1.9 eV, 4.9 at 2.7 eV and 5.8 at 5.7 eV.", "Light of 589 nm lies above the direct gap, so the index there is the real part of a complex one, which we haven't tested and which can change fast with the wavelength. The mean index doesn't rise from 656 nm to 486, where it is 3.43 and 2.70, so it has no Abbe number.", "Sunlight (AM1.5G) offers 37.8 mA/cm² above the band gap of 1.24 eV, of which a film 500 nm thick on a mirror, with no reflection at its front, absorbs 30.1 by direct transitions. With only the radiative loss of a perfect absorber with that gap, a film's efficiency would be 26.1%. That is as uncertain as the absorption near the edge.", "The shift exceeds the gap that it corrects, so the strength of the absorption near the edge is uncertain. Where that absorption is strong, the index is uncertain too, even at long wavelengths. In a magnet one shift for all transitions is crude, and those within an ion's own shell, which colour many such crystals, are missing. With Pu, spin–orbit coupling could lower the edge by anything from almost nothing to about 1.2 eV, and no value from this spectrum is corrected for that. If p, d or f levels of Pu form a band edge, spin–orbit coupling mixes them, which can brighten a weak or forbidden transition, though not one that parity forbids. r²SCAN misplaces the f levels of Pu, so the transitions from or to them are unreliable.", "HSE06 can hold up moments and open a false gap in a compound of a 4d or 5d metal that is really a metal, as many ruthenates and molybdates are.", "The remaining notes are on the crystal's structure and ground state.", "The ground state's moments on plutonium are the spins alone, without the orbital moments that spin–orbit coupling brings. The real moments on plutonium, and their order, may be quite different, or they may vanish.", "The magnetic order is undecided, since the lowest states are too close to rank with confidence.", "The gap depends on the order: in r²SCAN and on the same k-points, another state, with opposed spins and no net moment, has a gap that is 0.06 eV wider."]}, "run_times": {"this_property": ["HSE06 single point with band energies, 2 runs (16 atoms, 3×3×3 k-mesh, bands at 3 k-points, spin-polarised): 2.9 to 3.8 min each on 16 vCPUs.", "PBEsol+U single point, 2 runs (16 atoms, 2×2×2 k-mesh, spin-polarised): 15 to 35 s each on 4 vCPUs (Intel Xeon).", "PBEsol+U search for the lowest filling of the orbitals (16 atoms, 2×2×2 k-mesh, spin-polarised, light settings): 1.9 min on 4 vCPUs (Intel Xeon).", "r²SCAN single point with independent-particle optics, 2 runs (16 atoms, 128 k-points, spin-polarised): 61 s (1 k-point for the optics, 61 empty bands) and 7.6 min (108 empty bands, k·p interpolation between the k-points) on 16 vCPUs (Intel Xeon).", "Together these used 4.3 vCPU-hours."]}}